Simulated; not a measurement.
{"formula": "BaNp(PO4)2", "space_group": "C2/c", "property": "Bader charges", "method": {"name": "r²SCAN+U (U = 1 eV on Np), with Bader's analysis of the density", "program": "our DFT code", "known_error": "In our tests on over 100 crystals, our DFT code's and VASP's mean charges of an element differed by 0.01 e in the median, and by about 0.3 e at most, in perchlorates, where our DFT code's match a calculation with all the electrons."}, "notes": ["A Bader charge is not an oxidation state: in a salt it's usually smaller, and in an alloy it also counts how the atoms share the space.", "Our own script averages the atoms' charges, and gives any maximum of the density on a bond between two like atoms of a non-metal or metalloid to those atoms.", "The values leave out spin–orbit coupling.", "The remaining notes are on the crystal's structure and ground state.", "The ground state's moments on neptunium are the spins alone, without the orbital moments that spin–orbit coupling brings. The real moments on neptunium, and their order, may be quite different, or they may vanish.", "With spin–orbit coupling a gap in r²SCAN+U is usually too narrow, so it needn't be nearer the real one than the gap without.", "r²SCAN+U can choose the wrong magnetic order, or give one to a crystal that really has none."], "caution": "The crystal's structure or ground state is in some doubt; see the notes after the results.", "values": {"mean_charges_e": {"Ba": 1.73, "Np": 2.71, "P": 3.87, "O": -1.52}, "mean_basin_volumes_Å3": {"Ba": 24.0, "Np": 15.5, "P": 2.7, "O": 14.1}}, "structure": {"cell": {"a": 12.663, "b": 5.399, "c": 9.465, "beta": 102.38}, "sites": [["Ba", "4c", 0.25, 0.25, 0], ["Np", "4e", 0, 0.1848, 0.25], ["P", "8f", 0.0876, 0.2618, 0.6106], ["O", "8f", 0.0313, 0.1857, 0.9097], ["O", "8f", 0.1089, 0.4838, 0.1845], ["O", "8f", 0.122, 0.2806, 0.4639], ["O", "8f", 0.1511, 0.0526, 0.7035]], "relaxed_in": "r²SCAN+U (U = 1 eV on Np)", "starting_structure": "a calculated one from the Materials Project"}, "ground_state": {"method": "r²SCAN+U", "program": "our DFT code", "energy_above_hull_meV_per_atom": 0, "magnetic_order": "antiferromagnetic", "kind_of_order_is_decided_in_this_method": false}, "notes_on_the_results": {"notes": ["The remaining notes are on the crystal's structure and ground state.", "The magnetic order is undecided, since the lowest states are too close to rank with confidence.", "The gap depends on the order: in r²SCAN+U and on the same k-points, another state, with a net moment of 3.0 μB per formula unit, has a gap that is 0.12 eV narrower."]}, "run_times": {"this_property": ["Our DFT code, r²SCAN+U single point with Bader charges (24 atoms, 120 k-points, spin-polarised): 86 s on 16 vCPUs (AMD EPYC)."]}}